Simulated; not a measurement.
{"formula": "Sr4NF5", "space_group": "Immm", "property": "elastic stiffness", "method": {"name": "r²SCAN, from the stresses under strains of about 1% with the atoms relaxed, at 0 K", "program": "dft", "known_error": "In our tests of r²SCAN on semiconductors and insulators without moments, the bulk modulus was typically 6% from the measured one (167 crystals), and the shear modulus 4%, mostly too high (57)."}, "notes": ["The constants are the independent ones, in Voigt's notation, with x along a and y in the plane of a and b.", "The first three moduli are a polycrystal's, as Hill's means of Reuss's and Voigt's bounds, and they give the sound speeds and the Debye temperature. The hydrostatic bulk modulus is a single crystal's, in the limit of zero pressure. The minimum conductivity is Cahill's estimate of what vibrations alone would carry in the same solid fully disordered, at high temperature, and isn't the crystal's.", "An elastically stable crystal can still have unstable vibrations.", "The remaining notes are on the crystal's structure and ground state.", "The gap of a halide in r²SCAN is typically 25 to 35% too narrow, by our tests."], "structure": {"cell": {"a": 3.83, "b": 6.911, "c": 13.819}, "sites": [["Sr", "4g", 0, 0.2524, 0], ["Sr", "4i", 0, 0, 0.3065], ["N", "2c", 0.5, 0.5, 0], ["F", "2b", 0, 0.5, 0.5], ["F", "8l", 0, 0.2699, 0.1772]], "relaxed_in": "r²SCAN", "starting_structure": "a calculated one from the Alexandria database"}, "values": {"bulk_modulus_GPa": 61.0, "shear_modulus_GPa": 31.3, "young_modulus_GPa": 80.1, "poisson_ratio": 0.28, "elastically_stable": true, "elastic_constants_GPa": {"C11": 124, "C12": 35.1, "C13": 38.1, "C22": 102, "C23": 35.3, "C33": 108, "C44": 17.3, "C55": 33.9, "C66": 37.4}, "density_g_per_cm3": 4.17, "hydrostatic_bulk_modulus_GPa": 60.8, "bulk_modulus_bounds_GPa": [60.8, 61.2], "shear_modulus_bounds_GPa": [29.8, 32.8], "universal_anisotropy_index": 0.5, "bulk_over_shear_modulus": 1.95, "young_moduli_along_x_y_z_GPa": [105, 86.2, 89.7], "linear_compressibilities_along_x_y_z_per_TPa": [4.58, 6.26, 5.6], "longitudinal_sound_speed_km_per_s": 4.96, "transverse_sound_speed_km_per_s": 2.74, "mean_sound_speed_km_per_s": 3.05, "debye_temperature_K": 345, "minimum_lattice_thermal_conductivity_W_per_m_K": 0.84}, "ground_state": {"method": "r²SCAN", "program": "dft", "energy_above_hull_meV_per_atom": 54, "magnetic_order": "none"}, "run_times": {"this_property": ["r²SCAN relaxation in a fixed cell for the elastic constants, 6 runs (10 atoms, 120 k-points, 4 steps): 6 to 12 s each on 16 vCPUs (AMD EPYC), summing to 54 s.", "r²SCAN relaxation in a fixed cell for the elastic constants (10 atoms, 120 k-points, 3 steps): 12 s on 4 vCPUs (AMD EPYC).", "Together these used 15 vCPU-minutes."]}}